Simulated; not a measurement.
{"material": "Ag₃Sn with Al on 1 of 6 Sn sites", "family": "alloyed compounds of solder joints and wire bonds", "design": {"compound": "Ag3Sn", "pad_additive": "none", "pad_percent": 30, "solder_additive": "Al", "solder_percent": 20}, "formula": "Ag18Sn5Al", "started_from": "a measured structure of the plain compound (Fairhurst and Cohen, Acta Crystallographica B, 1972; Crystallography Open Database 9011118)", "space_group_of_that_start": "Pmmn", "method": "r²SCAN, at 0 K, with the cell and atoms relaxed and without spin–orbit coupling", "check_against_measurements": {"summary": "For plain compounds the change of volume passed its check against diffraction, where differences between two missed by 1.6 percentage points (root mean square, 106 crystals), or 2.1 for those of Fe and Co (19). So did an additive's effect on it in alloys without Fe or Co, missing by 0.8 in 10 series. The heat was compared with calorimetry on 52 crystals, and on 11 additions, whose effects it missed by 3.7 kJ for each mole of atoms, against a bar of 2.5, and the energy above rivals is unchecked.", "properties": {"change of volume": {"bar": "missed, with an error in an additive's effect of 1.01 percentage points in alloys with Fe or Co, the only ones that missed, against a bar of 1 and 1.7 for predicting no change", "least_change_taken_as_resolved": "2.2 percentage points"}, "heat of reaction": {"bar": "missed, with an error in a change of 11 kJ for each mole of atoms, against a bar of 8 and 27 for predicting no change", "least_change_taken_as_resolved": "11.1 kJ/mol of atoms"}}}, "warnings": "The compound is in the lowest of the ordered structures that were tried, which isn't always the one that is known, and it may form only when hot or under pressure. Most measured compounds of Cu, Ni, Fe and Co give out more heat than is calculated, so a positive heat needn't mean that one doesn't form. The rivals are the elements and a list of binary compounds, calculated in the same way, with no solid solutions or ternary compounds. Phonons aren't tested.", "volume_change_on_forming_from_the_solid_elements_percent": -4.66, "heat_of_formation_kJ_per_mole_of_atoms": -1.16, "energy_above_its_rivals_kJ_per_mole_of_atoms": 0.1, "rivals_lowest_mixture_by_shares_of_the_atoms": {"Ag": 0.083, "Ag3Sn": 0.833, "AgAl": 0.083}, "largest_move_of_an_atom_on_relaxing_angstrom": 0.09, "largest_strain_of_the_cells_shape_percent": 0.4, "passes_the_test_of_stability": true, "test_of_stability": "On relaxing, no atom moves by over 0.6 Å and the cell's shape strains by at most 12%. The crystal also lies at most 5 kJ for each mole of atoms above its rivals, or, if the compound without additives already lies above its own rivals, at most 5 kJ more than that.", "volume_cubic_angstrom_per_atom": 18.469, "density_g_per_cm3": 9.599, "structure_before_relaxing": {"cell_angstrom": [[7.0556, 0.0, 0.0], [3.2422, 6.9299, 0.0], [0.5712, 1.5775, 9.0899]], "symbols": ["Ag", "Ag", "Ag", "Ag", "Ag", "Ag", "Al", "Sn", "Ag", "Ag", "Ag", "Ag", "Ag", "Ag", "Sn", "Sn", "Ag", "Ag", "Ag", "Ag", "Ag", "Ag", "Sn", "Sn"], "fractional_positions": [[0.88513, 0.05743, 0.94257], [0.11487, 0.44257, 0.05743], [0.30793, 0.72103, 0.02897], [0.35873, 0.44563, 0.30437], [0.4746, 0.3877, 0.8623], [0.5254, 0.1123, 0.1377], [0.72087, 0.38957, 0.11043], [0.27913, 0.11043, 0.88957], [0.5518, 0.7241, 0.2759], [0.78153, 0.10923, 0.39077], [0.9746, 0.3877, 0.3623], [0.0254, 0.1123, 0.6377], [0.14127, 0.05437, 0.19563], [0.19207, 0.77897, 0.47103], [0.38753, 0.05623, 0.44377], [0.9458, 0.7771, 0.2229], [0.21847, 0.39077, 0.60923], [0.4482, 0.7759, 0.7241], [0.64127, 0.05437, 0.69563], [0.69207, 0.77897, 0.97103], [0.80793, 0.72103, 0.52897], [0.85873, 0.44563, 0.80437], [0.0542, 0.7229, 0.7771], [0.61247, 0.44377, 0.55623]]}, "structure_after_relaxing": {"cell_angstrom": [[7.0342, 0.0091, -0.0155], [3.2413, 6.9428, 0.0091], [0.5515, 1.6016, 9.0841]], "symbols": ["Ag", "Ag", "Ag", "Ag", "Ag", "Ag", "Al", "Sn", "Ag", "Ag", "Ag", "Ag", "Ag", "Ag", "Sn", "Sn", "Ag", "Ag", "Ag", "Ag", "Ag", "Ag", "Sn", "Sn"], "fractional_positions": [[0.88336, 0.06329, 0.94844], [0.10305, 0.44018, 0.05894], [0.3154, 0.71289, 0.02953], [0.36766, 0.44229, 0.29899], [0.47734, 0.38887, 0.86997], [0.52964, 0.11738, 0.13817], [0.71748, 0.39111, 0.10886], [0.28298, 0.10875, 0.89062], [0.55501, 0.71752, 0.27162], [0.77975, 0.11687, 0.38286], [0.96749, 0.38897, 0.35693], [0.02444, 0.11346, 0.63765], [0.13579, 0.05845, 0.19224], [0.19192, 0.77987, 0.46983], [0.38656, 0.05744, 0.44089], [0.94881, 0.7748, 0.22323], [0.21687, 0.39108, 0.60775], [0.44869, 0.77776, 0.72329], [0.64351, 0.0557, 0.69745], [0.69412, 0.76993, 0.9746], [0.80829, 0.72165, 0.52873], [0.85604, 0.44467, 0.81243], [0.05352, 0.72278, 0.77866], [0.61229, 0.4443, 0.55834]]}, "additives_sites": "One ordered arrangement, the lowest that the learned potential PET-MAD found on relaxing candidates. It also gave the starting volume.", "unused_percentage": "Where the design's additive is \"none\", nothing is added, and the percentage beside it has no effect.", "run_times": ["search of arrangements with the learned potential PET-MAD (24 atoms): 15 s on 16 vCPUs (AMD EPYC).", "r²SCAN relaxation of the cell (24 atoms): 172 s on 16 vCPUs (AMD EPYC).", "r²SCAN relaxation of the cell (24 atoms): 342 s on 60 vCPUs (AMD EPYC).", "r²SCAN bands in the DFT code (24 atoms): 91 s on 60 vCPUs (Intel Xeon)."]}